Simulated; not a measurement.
{"formula": "NaEuAg2In4", "space_group": "Amm2", "property": "plasma frequency and Fermi velocity", "method": {"name": "r²SCAN", "program": "The DFT code and BoltzTraP2 26.3.1", "known_error": "In our tests on 28 metals, its plasma frequencies missed the measured ones by 13% in the median and were mostly too high, most of all in the magnets Fe and FeSn, at 1.7 and 2.6 times the measured."}, "notes": ["BoltzTraP2 interpolated the bands from 480 irreducible k-points. The sums over the Fermi surface are at 300 K, without spin–orbit coupling. The plasma frequency is Drude's, unscreened. All electrons are taken to have one mean free path λ, which isn't calculated. Correlations that make electrons heavier are left out.", "These are the figures of the magnetic order that is given, and can change much with that order.", "The remaining notes are on the crystal's structure and ground state.", "r²SCAN puts Eu's filled 4f levels too high, which narrows the gap of a compound of divalent Eu or closes it, and its volume can be 5% too small.", "r²SCAN can choose the wrong magnetic order in a metal."], "caution": "The crystal's structure or ground state is in some doubt; see the notes after the results.", "structure": {"cell": {"a": 7.714, "b": 4.678, "c": 10.797}, "sites": [["Na", "2a", 0, 0, 0], ["Eu", "2b", 0.5, 0, 0.1469], ["Ag", "2a", 0, 0, 0.2834], ["Ag", "2b", 0.5, 0, 0.8579], ["In", "4c", 0.1926, 0, 0.7113], ["In", "4c", 0.2986, 0, 0.4366]], "relaxed_in": "r²SCAN", "starting_structure": "a calculated one from the Open Quantum Materials Database"}, "values": {"plasma_frequency_eV": 3.85, "rms_fermi_velocity_1e5_m_per_s": 5.85, "resistivity_times_mean_free_path_1e-16_ohm_m2": 21.2, "lowest_plasma_frequency_eV": 3.16, "highest_plasma_frequency_eV": 4.41, "resistivity_times_mean_free_path_along_best_axis_1e-16_ohm_m2": 16.7, "resistivity_times_mean_free_path_along_worst_axis_1e-16_ohm_m2": 31.5, "spin_polarisation_of_current_percent": -11}, "ground_state": {"method": "r²SCAN", "program": "dft", "energy_above_hull_meV_per_atom": 17, "magnetic_order": "ferromagnetic", "kind_of_order_is_decided_in_this_method": false}, "notes_on_the_results": {"notes": ["The plasma frequency is 4.41 eV along b, 3.88 along c and 3.16 along a, with a root mean square of 3.85.", "The resistivity times λ is 16.7 × 10⁻¹⁶ Ω m² along b, 20.1 along c and 31.5 along a, with a harmonic mean of 21.2.", "The mean plasma frequency is 2.57 eV for the majority spin and 2.87 eV for the minority spin, which add in squares. In these sums the two spins have 0.23 and 0.18 states per eV and atom, with root-mean-square velocities of 5.20 and 6.60 × 10⁵ m/s. With one relaxation time, the current's spin polarisation is 11%, in favour of the minority spin.", "The remaining notes are on the crystal's structure and ground state.", "The magnetic order is undecided, since the lowest states are too close to rank with confidence."]}, "run_times": {"this_property": ["r²SCAN single point with band energies, 5 runs (8 atoms, 576 k-points, spin-polarised): from 41 s (bands at 75 k-points) to 3.8 min (bands at 320 k-points) on 16 vCPUs (Intel Xeon), summing to 8.0 min.", "BoltzTraP2, band interpolation and Boltzmann transport, 3 runs (8 atoms, 16 bands): from 13 s (75 irreducible k-points) to 15 s (480 irreducible k-points) on 4 vCPUs (AMD EPYC), summing to 43 s.", "Together these used 2.2 vCPU-hours."]}}